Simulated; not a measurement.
{"material": "Si₀.₆₂₅Ge₀.₃₇₅/Si on Si(001)", "family": "junctions of silicon, germanium and tin", "design": {"substrate": "Si", "face": "001", "first": "Si0.625Ge0.375", "second": "Si"}, "junction": "Si₀.₆₂₅Ge₀.₃₇₅/Si on Si(001)", "substrate": "Si", "face": "001", "method": "VASP. Each layer is strained to the substrate's lattice and relaxed in r²SCAN+rVV10. Its band edges are HSE06's, plus the shift that spin–orbit coupling gives the valence edge in r²SCAN. A superlattice of the two, relaxed in r²SCAN, lines them up. An alloy's conduction edge is the centre of its lowest unfolded valley. Its valence edge comes from the centre of its cell's three top levels, split again by the standard three-band formula, with its parents' calculated splitting under this strain and the cell's own strength of spin–orbit coupling.", "check_against_measurements": {"summary": "Against 19 measured junctions on (001), the barrier for holes missed by 0.10 eV on average, which passed narrowly. Most were measured by only one laboratory each, 17 have pure silicon as one side, and only three differ in tin, by up to 10%. The four barriers for electrons all join silicon to alloys with at most 35% germanium, so those in germanium-rich or tin alloys are unchecked, as are junctions of germanium with its tin alloys, the (110) face and the gaps.", "properties": {"barrier for holes": {"bar": "met", "least_change_taken_as_resolved": "0.2 eV"}, "barrier for electrons": {"bar": "missed, with only four measured junctions against the six needed, though those were 0.05 eV off on average", "least_change_taken_as_resolved": "0.2 eV"}}}, "limits": "The atoms are at rest and the interfaces abrupt. Each layer is taken as coherent and uniform, whether or not it could be grown so. This method's gaps are mostly too small, by up to about 0.3 eV in cubic III–V compounds, 0.5 in cubic II–VI ones and 0.9 in ZnO, so it can close a narrow gap that is really open. Against the centre of the top levels in cells of 256 atoms, in r²SCAN without spin–orbit coupling, an alloy's valence edge was mostly within 0.04 eV, but up to 0.12 too low in alloys of very unlike anions, whose highest, partly localised level lay up to 0.18 above it. The small cell also mixes the valleys, so the conduction edge can lie 0.3 eV above the cell's lowest level, and is then uncertain by about 0.1.", "definition": "A barrier is the step in energy that a carrier meets in passing from the first layer into the second, as the mean of the superlattice's two interfaces. For electrons it is the second layer's conduction edge less the first's, and for holes the first layer's valence edge less the second's.", "barriers_eV": {"HSE06": {"electrons": -0.125, "holes": 0.358}, "HSE06 with spin–orbit coupling": {"electrons": -0.125, "holes": 0.392}}, "alignment_as_calculated": "of type II, with electrons in the second layer and holes in the first, whose edges lie 0.73 eV apart, though its smaller barrier is near enough to zero for the method's error to change the type", "first_layer": {"material": "Si0.625Ge0.375", "cell": "one special quasirandom structure of 32 atoms", "unstrained_a_by_Vegards_law_A": 5.514, "mean_strain_in_plane_percent": -1.49, "strain_along_growth_axis_percent": 0.84, "mean_tensile_stress_in_plane_GPa": -2.4, "mean_bond_lengths_A": {"Ge–Ge": 2.42, "Si–Ge": 2.379, "Si–Si": 2.345}, "band_gap_eV": {"HSE06": 0.906, "HSE06 with spin–orbit coupling": 0.856}, "HSE06_valleys_above_conduction_edge_eV": {"Δ": [0.0, 0.0, 0.19], "X": [0.15, 0.13, 0.27], "L": [0.74, 0.75, 0.74, 0.75], "Γ": [2.08]}, "splitting_of_top_two_valence_bands_from_its_parents_under_this_strain_eV": 0.073, "small_cells_own_highest_level_above_the_valence_edge_eV": -0.003, "structure_before_relaxing": {"cell_A": [[7.682, 0.0, 0.0], [0.0, 7.682, 0.0], [0.0, 0.0, 11.184]], "symbols": ["Si", "Si", "Si", "Si", "Si", "Si", "Si", "Ge", "Si", "Si", "Si", "Si", "Si", "Si", "Ge", "Ge", "Ge", "Si", "Si", "Si", "Ge", "Si", "Ge", "Ge", "Ge", "Ge", "Ge", "Si", "Ge", "Ge", "Si", "Si"], "positions_A": [[0.0, 0.0, 0.699], [1.92, 0.0, 2.097], [1.92, 1.92, 3.495], [0.0, 1.92, 4.893], [0.0, 0.0, 6.291], [1.92, 0.0, 7.689], [1.92, 1.92, 9.087], [0.0, 1.92, 10.485], [0.0, 3.841, 0.699], [1.92, 3.841, 2.097], [1.92, 5.762, 3.495], [0.0, 5.762, 4.893], [0.0, 3.841, 6.291], [1.92, 3.841, 7.689], [1.92, 5.762, 9.087], [0.0, 5.762, 10.485], [3.841, 0.0, 0.699], [5.762, 0.0, 2.097], [5.762, 1.92, 3.495], [3.841, 1.92, 4.893], [3.841, 0.0, 6.291], [5.762, 0.0, 7.689], [5.762, 1.92, 9.087], [3.841, 1.92, 10.485], [3.841, 3.841, 0.699], [5.762, 3.841, 2.097], [5.762, 5.762, 3.495], [3.841, 5.762, 4.893], [3.841, 3.841, 6.291], [5.762, 3.841, 7.689], [5.762, 5.762, 9.087], [3.841, 5.762, 10.485]]}, "structure_after_relaxing": {"cell_A": [[7.682, 0.0, 0.0], [0.0, 7.682, 0.0], [0.0, 0.0, 11.121]], "symbols": ["Si", "Si", "Si", "Si", "Si", "Si", "Si", "Ge", "Si", "Si", "Si", "Si", "Si", "Si", "Ge", "Ge", "Ge", "Si", "Si", "Si", "Ge", "Si", "Ge", "Ge", "Ge", "Ge", "Ge", "Si", "Ge", "Ge", "Si", "Si"], "positions_A": [[0.009, 0.004, 0.747], [1.897, -0.006, 2.121], [1.91, 1.916, 3.475], [0.004, 1.912, 4.871], [0.007, -0.002, 6.251], [1.895, 0.022, 7.629], [1.903, 1.916, 8.988], [0.039, 1.915, 10.455], [0.029, 3.839, 0.722], [1.897, 3.848, 2.121], [1.906, 5.766, 3.481], [0.036, 5.767, 4.891], [0.026, 3.84, 6.225], [1.894, 3.817, 7.628], [1.93, 5.765, 9.01], [-0.017, 5.769, 10.461], [3.835, -0.021, 0.726], [5.787, 0.024, 2.102], [5.772, 1.896, 3.501], [3.838, 1.91, 4.82], [3.834, 0.003, 6.246], [5.786, -0.028, 7.626], [5.778, 1.896, 9.016], [3.804, 1.914, 10.397], [3.811, 3.865, 0.697], [5.786, 3.815, 2.1], [5.775, 5.787, 3.508], [3.806, 5.769, 4.841], [3.811, 3.836, 6.216], [5.786, 3.872, 7.624], [5.753, 5.787, 9.038], [3.857, 5.772, 10.404]]}}, "second_layer": {"material": "Si", "cell": "four atoms", "unstrained_a_by_Vegards_law_A": 5.432, "mean_strain_in_plane_percent": 0.0, "strain_along_growth_axis_percent": 0.0, "mean_tensile_stress_in_plane_GPa": 0.0, "mean_bond_lengths_A": {"Si–Si": 2.352}, "band_gap_eV": {"HSE06": 1.138, "HSE06 with spin–orbit coupling": 1.123}, "HSE06_valleys_above_conduction_edge_eV": {"Δ": [-0.0, -0.0, 0.0], "X": [0.15, 0.15, 0.15], "L": [1.1, 1.1, 1.1, 1.1], "Γ": [2.18]}, "r2SCAN_splitting_of_top_two_valence_bands_eV": 0.0, "structure_before_relaxing": {"cell_A": [[3.841, 0.0, 0.0], [0.0, 3.841, 0.0], [0.0, 0.0, 5.432]], "symbols": ["Si", "Si", "Si", "Si"], "positions_A": [[0.0, 0.0, 0.679], [1.92, 0.0, 2.037], [1.92, 1.92, 3.395], [0.0, 1.92, 4.753]]}, "structure_after_relaxing": {"cell_A": [[3.841, 0.0, 0.0], [0.0, 3.841, 0.0], [0.0, 0.0, 5.432]], "symbols": ["Si", "Si", "Si", "Si"], "positions_A": [[0.0, 0.0, 0.679], [1.92, 0.0, 2.037], [1.92, 1.92, 3.395], [0.0, 1.92, 4.753]]}}, "superlattice_before_relaxing": {"cell_A": [[7.682, 0.0, 0.0], [0.0, 7.682, 0.0], [0.0, 0.0, 32.977]], "symbols": ["Si", "Si", "Si", "Si", "Si", "Si", "Si", "Ge", "Si", "Si", "Si", "Si", "Si", "Si", "Ge", "Ge", "Ge", "Si", "Si", "Si", "Ge", "Si", "Ge", "Ge", "Ge", "Ge", "Ge", "Si", "Ge", "Ge", "Si", "Si", "Si", "Si", "Si", "Si", "Si", "Si", "Si", "Si", "Ge", "Si", "Si", "Si", "Ge", "Ge", "Ge", "Si", "Si", "Si", "Si", "Si", "Si", "Si", "Si", "Si", "Si", "Si", "Si", "Si", "Si", "Si", "Si", "Si", "Si", "Si", "Si", "Si", "Si", "Si", "Si", "Si", "Si", "Si", "Si", "Si", "Si", "Si", "Si", "Si", "Si", "Si", "Si", "Si", "Si", "Si", "Si", "Si", "Si", "Si", "Si", "Si", "Si", "Si", "Si", "Si"], "positions_A": [[0.009, 0.004, 0.747], [1.897, 7.676, 2.121], [1.91, 1.916, 3.475], [0.004, 1.912, 4.871], [0.007, 7.68, 6.251], [1.895, 0.022, 7.629], [1.903, 1.916, 8.988], [0.039, 1.915, 10.455], [0.029, 3.839, 0.722], [1.897, 3.848, 2.121], [1.906, 5.766, 3.481], [0.036, 5.767, 4.891], [0.026, 3.84, 6.225], [1.894, 3.817, 7.628], [1.93, 5.765, 9.01], [7.665, 5.769, 10.461], [3.835, 7.661, 0.726], [5.787, 0.024, 2.102], [5.772, 1.896, 3.501], [3.838, 1.91, 4.82], [3.834, 0.003, 6.246], [5.786, 7.654, 7.626], [5.778, 1.896, 9.016], [3.804, 1.914, 10.397], [3.811, 3.865, 0.697], [5.786, 3.815, 2.1], [5.775, 5.787, 3.508], [3.806, 5.769, 4.841], [3.811, 3.836, 6.216], [5.786, 3.872, 7.624], [5.753, 5.787, 9.038], [3.857, 5.772, 10.404], [0.009, 0.004, 11.868], [1.897, 7.676, 13.242], [1.91, 1.916, 14.596], [0.004, 1.912, 15.992], [0.029, 3.839, 11.843], [1.897, 3.848, 13.242], [1.906, 5.766, 14.602], [0.036, 5.767, 16.012], [3.835, 7.661, 11.847], [5.787, 0.024, 13.222], [5.772, 1.896, 14.622], [3.838, 1.91, 15.941], [3.811, 3.865, 11.818], [5.786, 3.815, 13.221], [5.775, 5.787, 14.629], [3.806, 5.769, 15.962], [0.0, 0.0, 17.36], [1.92, 0.0, 18.718], [1.92, 1.92, 20.076], [0.0, 1.92, 21.434], [0.0, 0.0, 22.792], [1.92, 0.0, 24.15], [1.92, 1.92, 25.508], [0.0, 1.92, 26.866], [0.0, 0.0, 28.224], [1.92, 0.0, 29.582], [1.92, 1.92, 30.94], [0.0, 1.92, 32.298], [0.0, 3.841, 17.36], [1.92, 3.841, 18.718], [1.92, 5.762, 20.076], [0.0, 5.762, 21.434], [0.0, 3.841, 22.792], [1.92, 3.841, 24.15], [1.92, 5.762, 25.508], [0.0, 5.762, 26.866], [0.0, 3.841, 28.224], [1.92, 3.841, 29.582], [1.92, 5.762, 30.94], [0.0, 5.762, 32.298], [3.841, 0.0, 17.36], [5.762, 0.0, 18.718], [5.762, 1.92, 20.076], [3.841, 1.92, 21.434], [3.841, 0.0, 22.792], [5.762, 0.0, 24.15], [5.762, 1.92, 25.508], [3.841, 1.92, 26.866], [3.841, 0.0, 28.224], [5.762, 0.0, 29.582], [5.762, 1.92, 30.94], [3.841, 1.92, 32.298], [3.841, 3.841, 17.36], [5.762, 3.841, 18.718], [5.762, 5.762, 20.076], [3.841, 5.762, 21.434], [3.841, 3.841, 22.792], [5.762, 3.841, 24.15], [5.762, 5.762, 25.508], [3.841, 5.762, 26.866], [3.841, 3.841, 28.224], [5.762, 3.841, 29.582], [5.762, 5.762, 30.94], [3.841, 5.762, 32.298]]}, "superlattice_after_relaxing": {"cell_A": [[7.682, 0.0, 0.0], [0.0, 7.682, 0.0], [0.0, 0.0, 32.977]], "symbols": ["Si", "Si", "Si", "Si", "Si", "Si", "Si", "Ge", "Si", "Si", "Si", "Si", "Si", "Si", "Ge", "Ge", "Ge", "Si", "Si", "Si", "Ge", "Si", "Ge", "Ge", "Ge", "Ge", "Ge", "Si", "Ge", "Ge", "Si", "Si", "Si", "Si", "Si", "Si", "Si", "Si", "Si", "Si", "Ge", "Si", "Si", "Si", "Ge", "Ge", "Ge", "Si", "Si", "Si", "Si", "Si", "Si", "Si", "Si", "Si", "Si", "Si", "Si", "Si", "Si", "Si", "Si", "Si", "Si", "Si", "Si", "Si", "Si", "Si", "Si", "Si", "Si", "Si", "Si", "Si", "Si", "Si", "Si", "Si", "Si", "Si", "Si", "Si", "Si", "Si", "Si", "Si", "Si", "Si", "Si", "Si", "Si", "Si", "Si", "Si"], "positions_A": [[0.003, 0.006, 0.71], [1.889, 7.685, 2.102], [1.904, 1.914, 3.472], [0.003, 1.911, 4.871], [0.007, 7.679, 6.248], [1.894, 0.022, 7.627], [1.902, 1.916, 8.989], [0.04, 1.914, 10.463], [0.03, 3.836, 0.69], [1.888, 3.838, 2.112], [1.903, 5.768, 3.462], [0.038, 5.768, 4.885], [0.027, 3.842, 6.221], [1.894, 3.817, 7.626], [1.93, 5.765, 9.011], [7.665, 5.77, 10.468], [3.839, 7.687, 0.72], [5.794, 0.022, 2.092], [5.777, 1.894, 3.492], [3.838, 1.909, 4.811], [3.833, 0.002, 6.241], [5.786, 7.653, 7.624], [5.779, 1.895, 9.017], [3.802, 1.913, 10.4], [3.81, 3.838, 0.698], [5.795, 3.815, 2.091], [5.778, 5.787, 3.501], [3.803, 5.769, 4.829], [3.809, 3.836, 6.209], [5.786, 3.873, 7.622], [5.753, 5.788, 9.04], [3.856, 5.773, 10.407], [0.01, 0.004, 11.883], [1.901, 7.674, 13.262], [1.919, 1.922, 14.61], [0.006, 1.916, 15.986], [0.029, 3.84, 11.854], [1.9, 3.851, 13.253], [1.914, 5.761, 14.628], [0.027, 5.764, 16.019], [3.833, 7.66, 11.854], [5.782, 0.026, 13.233], [5.762, 1.896, 14.636], [3.834, 1.916, 15.979], [3.811, 3.867, 11.822], [5.782, 3.814, 13.231], [5.768, 5.787, 14.639], [3.814, 5.765, 16.003], [0.01, 0.006, 17.361], [1.924, 0.006, 18.723], [1.922, 1.922, 20.08], [-0.002, 1.921, 21.431], [-0.001, -0.001, 22.789], [1.921, -0.0, 24.148], [1.922, 1.921, 25.509], [-0.0, 1.921, 26.867], [-0.002, -0.001, 28.223], [1.917, -0.001, 29.578], [1.914, 1.915, 30.935], [0.01, 1.917, 32.314], [0.005, 3.834, 17.354], [1.924, 3.834, 18.713], [1.922, 5.759, 20.069], [-0.001, 5.761, 21.428], [-0.001, 3.842, 22.79], [1.921, 3.841, 24.149], [1.922, 5.761, 25.509], [-0.001, 5.761, 26.865], [-0.0, 3.842, 28.226], [1.918, 3.843, 29.587], [1.912, 5.767, 30.944], [0.005, 5.765, 32.323], [3.831, 0.004, 17.352], [5.759, 0.001, 18.704], [5.76, 1.921, 20.067], [3.844, 1.921, 21.433], [3.842, -0.001, 22.79], [5.762, -0.001, 24.15], [5.761, 1.921, 25.508], [3.842, 1.921, 26.87], [3.844, -0.001, 28.229], [5.766, 0.0, 29.591], [5.77, 1.921, 30.953], [3.832, 1.916, 32.279], [3.836, 3.836, 17.345], [5.758, 3.84, 18.703], [5.761, 5.761, 20.065], [3.842, 5.761, 21.429], [3.843, 3.842, 22.79], [5.762, 3.841, 24.15], [5.761, 5.761, 25.508], [3.843, 5.761, 26.869], [3.842, 3.842, 28.232], [5.766, 3.841, 29.591], [5.771, 5.762, 30.953], [3.838, 5.767, 32.286]]}, "run_times": ["r²SCAN+rVV10 relaxation of a strained layer in VASP, 2 runs (4 to 32 atoms): 43 to 1,399 s each on 16 vCPUs (AMD EPYC, Intel Xeon).", "r²SCAN and HSE06 levels of a strained layer in VASP, 2 runs (4 to 32 atoms): 32 to 1,446 s each on 16 vCPUs (AMD EPYC, Intel Xeon).", "r²SCAN levels of a strained layer, without and with spin–orbit coupling, in VASP, 2 runs (4 to 32 atoms): 29 to 461 s each on 16 vCPUs (Intel Xeon).", "r²SCAN relaxation of the superlattice in VASP (96 atoms): 283 s on 60 vCPUs (Intel Xeon)."]}